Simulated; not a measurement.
{"series": "Ions by the loss of F from MF4(NH2), in the gas", "what_changes": "the central atom, M", "about": "These values are gathered from the members' own records, and the series may have further members that aren't given here. A pair of members is compared in the methods that have both. The methods disagree on it if two put it in opposite orders, each by more than any stated margin, and it's otherwise too close to tell if one is within that margin. Signs are counted likewise. A percentage is null where the mean size is within the margin. Agreement between methods doesn't show that they're right.", "quantities": [{"quantity": "the threshold at 0 K of dissociative attachment, with the electron on what is lost, in eV", "methods_and_checks": ["A threshold is the least energy that an electron has to bring for the parts at rest, with no barrier or resonance calculated, and a negative one means that the step gives out energy. Single points in PySCF, in a triple-zeta basis with diffuse functions (quadruple zeta for CCSD(T)), on ωB97X-D3(BJ) structures, with a shared spin–orbit shift and, unless the value is vertical, zero-point energy. A member may never have been made. Each ion has the lowest form that any start reached. Other isomers weren't searched for, and may lie lower. Thresholds of attachment aren't checked against measurements."], "members": [{"member": "e⁻ + TaF4(NH2) → TaF3(NH2) + F⁻", "ωB97M-V": 2.89, "PBE0-D3(BJ)": 2.88, "r²SCAN-D4": 3.04, "B2GP-PLYP-D3(BJ)": 2.93, "CCSD(T)": 2.95}, {"member": "e⁻ + MoF4(NH2) → MoF3(NH2) + F⁻", "ωB97M-V": 1.21, "PBE0-D3(BJ)": 1.3, "r²SCAN-D4": 1.62, "B2GP-PLYP-D3(BJ)": 1.29, "CCSD(T)": 1.31}, {"member": "e⁻ + WF4(NH2) → WF3(NH2) + F⁻", "ωB97M-V": 1.92, "PBE0-D3(BJ)": 2.14, "r²SCAN-D4": 2.24, "B2GP-PLYP-D3(BJ)": 1.94, "CCSD(T)": 1.84}], "agreement": {"margin": 0.05, "all methods": {"on_each_member's_sign": {"agree": 3, "disagree": 0}, "on_each_pair's_order": {"agree": 3, "disagree": 0}}, "PBE0-D3(BJ) against ωB97M-V": {"on_each_member's_sign": {"agree": 3, "disagree": 0}, "on_each_pair's_order": {"agree": 3, "disagree": 0}, "mean_difference": 0.1, "mean_absolute_difference_as_percent_of_the_mean_size": 5.3, "mean_absolute_difference_in_changes_between_members_as_percent_of_their_mean_size": 13.7}, "r²SCAN-D4 against ωB97M-V": {"on_each_member's_sign": {"agree": 3, "disagree": 0}, "on_each_pair's_order": {"agree": 3, "disagree": 0}, "mean_difference": 0.293, "mean_absolute_difference_as_percent_of_the_mean_size": 14.6, "mean_absolute_difference_in_changes_between_members_as_percent_of_their_mean_size": 15.5}, "B2GP-PLYP-D3(BJ) against ωB97M-V": {"on_each_member's_sign": {"agree": 3, "disagree": 0}, "on_each_pair's_order": {"agree": 3, "disagree": 0}, "mean_difference": 0.0467, "mean_absolute_difference_as_percent_of_the_mean_size": 2.3, "mean_absolute_difference_in_changes_between_members_as_percent_of_their_mean_size": 3.6}, "CCSD(T) against ωB97M-V": {"on_each_member's_sign": {"agree": 3, "disagree": 0}, "on_each_pair's_order": {"agree": 3, "disagree": 0}, "mean_difference": 0.0267, "mean_absolute_difference_as_percent_of_the_mean_size": 4.0, "mean_absolute_difference_in_changes_between_members_as_percent_of_their_mean_size": 10.7}}}, {"quantity": "the threshold at 0 K of dissociative ionisation, in eV", "methods_and_checks": ["A threshold is the least energy that an electron has to bring for the parts at rest, with no barrier or resonance calculated, and a negative one means that the step gives out energy. Single points in PySCF, in a triple-zeta basis with diffuse functions (quadruple zeta for CCSD(T)), on ωB97X-D3(BJ) structures, with a shared spin–orbit shift and, unless the value is vertical, zero-point energy. A member may never have been made. Each ion has the lowest form that any start reached. Other isomers weren't searched for, and may lie lower. The check that follows covers only the members that are marked as within it. On 16 measured thresholds of dissociative ionisation (of halomethanes, three hydrides and three carbonyls), ωB97M-V is off by a mean of 0.25 eV (2.1%), which passes the limit of 3% that was set beforehand, as do its trends."], "members": [{"member": "e⁻ + TaF4(NH2) → TaF3(NH2)⁺ + F + 2 e⁻", "ωB97M-V": 13.02, "PBE0-D3(BJ)": 12.85, "r²SCAN-D4": 13.01, "B2GP-PLYP-D3(BJ)": 13.01, "CCSD(T)": 13.06}, {"member": "e⁻ + MoF4(NH2) → MoF3(NH2)⁺ + F + 2 e⁻", "ωB97M-V": 12.78, "PBE0-D3(BJ)": 12.63, "r²SCAN-D4": 12.8, "B2GP-PLYP-D3(BJ)": 12.74, "CCSD(T)": 12.79}, {"member": "e⁻ + WF4(NH2) → WF3(NH2)⁺ + F + 2 e⁻", "ωB97M-V": 13.08, "PBE0-D3(BJ)": 12.91, "r²SCAN-D4": 13.07, "B2GP-PLYP-D3(BJ)": 13.02, "CCSD(T)": 13.08}], "agreement": {"margin": 0.05, "all methods": {"on_each_member's_sign": {"agree": 3, "disagree": 0}, "on_each_pair's_order": {"agree": 2, "disagree": 0, "too_close_to_tell": 1}}, "PBE0-D3(BJ) against ωB97M-V": {"on_each_member's_sign": {"agree": 3, "disagree": 0}, "on_each_pair's_order": {"agree": 3, "disagree": 0}, "mean_difference": -0.163, "mean_absolute_difference_as_percent_of_the_mean_size": 1.3, "mean_absolute_difference_in_changes_between_members_as_percent_of_their_mean_size": 6.7}, "r²SCAN-D4 against ωB97M-V": {"on_each_member's_sign": {"agree": 3, "disagree": 0}, "on_each_pair's_order": {"agree": 3, "disagree": 0}, "mean_difference": 0.0, "mean_absolute_difference_as_percent_of_the_mean_size": 0.1, "mean_absolute_difference_in_changes_between_members_as_percent_of_their_mean_size": 10.0}, "B2GP-PLYP-D3(BJ) against ωB97M-V": {"on_each_member's_sign": {"agree": 3, "disagree": 0}, "on_each_pair's_order": {"agree": 2, "disagree": 0, "too_close_to_tell": 1}, "mean_difference": -0.0367, "mean_absolute_difference_as_percent_of_the_mean_size": 0.3, "mean_absolute_difference_in_changes_between_members_as_percent_of_their_mean_size": 16.7}, "CCSD(T) against ωB97M-V": {"on_each_member's_sign": {"agree": 3, "disagree": 0}, "on_each_pair's_order": {"agree": 2, "disagree": 0, "too_close_to_tell": 1}, "mean_difference": 0.0167, "mean_absolute_difference_as_percent_of_the_mean_size": 0.1, "mean_absolute_difference_in_changes_between_members_as_percent_of_their_mean_size": 13.3}}}, {"quantity": "the threshold at 0 K of dissociative attachment, with the electron on what remains, in eV", "methods_and_checks": ["A threshold is the least energy that an electron has to bring for the parts at rest, with no barrier or resonance calculated, and a negative one means that the step gives out energy. Single points in PySCF, in a triple-zeta basis with diffuse functions (quadruple zeta for CCSD(T)), on ωB97X-D3(BJ) structures, with a shared spin–orbit shift and, unless the value is vertical, zero-point energy. A member may never have been made. Each ion has the lowest form that any start reached. Other isomers weren't searched for, and may lie lower. Thresholds of attachment aren't checked against measurements."], "members": [{"member": "e⁻ + TaF4(NH2) → TaF3(NH2)⁻ + F", "ωB97M-V": 4.75, "PBE0-D3(BJ)": 4.86, "r²SCAN-D4": 5.13, "B2GP-PLYP-D3(BJ)": 4.82, "CCSD(T)": 4.68}, {"member": "e⁻ + MoF4(NH2) → MoF3(NH2)⁻ + F", "note": "CCSD(T) is unsure, since its triples move it by 0.61 eV for this value.", "ωB97M-V": 2.94, "PBE0-D3(BJ)": 3.04, "r²SCAN-D4": 3.5, "B2GP-PLYP-D3(BJ)": 3.09, "CCSD(T)": 2.98}, {"member": "e⁻ + WF4(NH2) → WF3(NH2)⁻ + F", "ωB97M-V": 3.82, "PBE0-D3(BJ)": 3.99, "r²SCAN-D4": 4.29, "B2GP-PLYP-D3(BJ)": 3.94, "CCSD(T)": 3.77}], "agreement": {"margin": 0.05, "all methods": {"on_each_member's_sign": {"agree": 3, "disagree": 0}, "on_each_pair's_order": {"agree": 3, "disagree": 0}}, "PBE0-D3(BJ) against ωB97M-V": {"on_each_member's_sign": {"agree": 3, "disagree": 0}, "on_each_pair's_order": {"agree": 3, "disagree": 0}, "mean_difference": 0.127, "mean_absolute_difference_as_percent_of_the_mean_size": 3.3, "mean_absolute_difference_in_changes_between_members_as_percent_of_their_mean_size": 3.9}, "r²SCAN-D4 against ωB97M-V": {"on_each_member's_sign": {"agree": 3, "disagree": 0}, "on_each_pair's_order": {"agree": 3, "disagree": 0}, "mean_difference": 0.47, "mean_absolute_difference_as_percent_of_the_mean_size": 12.3, "mean_absolute_difference_in_changes_between_members_as_percent_of_their_mean_size": 9.9}, "B2GP-PLYP-D3(BJ) against ωB97M-V": {"on_each_member's_sign": {"agree": 3, "disagree": 0}, "on_each_pair's_order": {"agree": 3, "disagree": 0}, "mean_difference": 0.113, "mean_absolute_difference_as_percent_of_the_mean_size": 3.0, "mean_absolute_difference_in_changes_between_members_as_percent_of_their_mean_size": 4.4}, "CCSD(T) against ωB97M-V": {"on_each_member's_sign": {"agree": 3, "disagree": 0}, "on_each_pair's_order": {"agree": 3, "disagree": 0}, "mean_difference": -0.0267, "mean_absolute_difference_as_percent_of_the_mean_size": 1.4, "mean_absolute_difference_in_changes_between_members_as_percent_of_their_mean_size": 6.1}}}]}